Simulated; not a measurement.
{"formula": "TiTaW4", "space_group": "Cmmm", "property": "electric field gradients and quadrupole couplings", "method": {"name": "r²SCAN", "program": "dft", "known_error": "In our tests on 74 crystals, 83 quadrupole couplings of various elements lay typically 10% from the measured ones, and within 25% four times in five, though small ones can be far off."}, "notes": ["The gradients are for atoms at rest. Vzz is the tensor's principal value of largest size. A coupling is the size of eQVzz/h, for the isotope's tabulated quadrupole moment Q (Stone, IAEA, INDC(NDS)-0833, 2021). A site's number counts its element's sites in the structure's order.", "Spin–orbit coupling is left out, which can move the gradients at and beside Ta and W. In our tests it moved some heavy elements' by next to nothing, and Bi's in Bi₂Se₃ by over half.", "We haven't compared a gradient at W1 and W2 with measurement, so the known error doesn't cover it."], "caution": "Some of these results are doubtful; see the notes after them.", "structure": {"cell": {"a": 4.483, "b": 9.654, "c": 4.49}, "sites": [["Ti", "2a", 0, 0, 0], ["Ta", "2c", 0.5, 0, 0.5], ["W", "4i", 0, 0.3271, 0], ["W", "4j", 0, 0.171, 0.5]], "relaxed_in": "r²SCAN", "starting_structure": "a calculated one from the Alexandria database"}, "values": {"sites": {"Ti": {"Vzz_1e21_V_per_m2": 0.65, "asymmetry": 0.13, "Vzz_axis": "along a", "isotope": "49Ti", "quadrupole_coupling_size_MHz": 3.88, "highest_NQR_line_MHz": 0.829}, "Ta": {"Vzz_1e21_V_per_m2": -1.81, "asymmetry": 0.87, "isotope": "181Ta", "quadrupole_coupling_size_MHz": 139, "highest_NQR_line_MHz": 27.4}, "W1": {"Vzz_1e21_V_per_m2": -4.28, "asymmetry": 0.45}, "W2": {"Vzz_1e21_V_per_m2": -2.7, "asymmetry": 0.64}}}, "ground_state": {"method": "r²SCAN", "program": "dft", "energy_above_hull_meV_per_atom": 14, "magnetic_order": "none"}, "notes_on_the_results": {"notes": ["At Ta, W1 and W2, a coarser mesh of k-points may change the gradient by up to a quarter, or by 0.04 × 10²¹ V/m² where it is small.", "Where the asymmetry is near 1, Vzz's sign and axis say little."]}, "run_times": {"this_property": ["r²SCAN single point with electric field gradients (6 atoms, 3,888 k-points): 17 s on 16 vCPUs (AMD EPYC).", "r²SCAN single point with electric field gradients (6 atoms, 1,890 k-points): 21 s on 4 vCPUs (AMD EPYC).", "Together these used 5.9 vCPU-minutes."]}}